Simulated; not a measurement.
{"material": "amorphous Si₅₅Mg₄₅ oxide", "nominal_atomic_percent": {"Mg": 17.65, "O": 60.78, "Si": 21.57}, "how_its_cells_were_made": "The learned potential PET-MAD-S 1.6 cooled 6 melts of about 102 atoms (starting temperature 3500 to 4200 K) at 78 to 93 K/ps, with its pressure corrected to DFT's, to 45% of their starting temperature, and then to 300 K in a few ps. VASP, in r²SCAN+rVV10 without spin, then relaxed each glass's atoms and volume at 0 K. Springs kept the hot anions from pairing. So fast a quench leaves more disorder than a real glass has, and the composition may really crystallise or unmix.", "cell": "Number 1 of 6. One cell's values scatter about the glass's.", "atoms_in_the_cell": {"Mg": 18, "O": 62, "Si": 22}, "structure": {"method": "A learned potential's quench, last relaxed in r²SCAN+rVV10 by our DFT code.", "cubic_cell_side_angstrom": 10.849, "positions_angstrom": {"Mg": [[6.6, 8.57, 0.24], [1.32, 7.99, 2.11], [4.71, 6.41, 2.14], [1.91, 0.4, 3.53], [9.25, 8.31, 8.85], [2.85, 1.72, 1.05], [4.83, 6.25, 9.41], [2.03, 7.22, 7.24], [1.75, 8.37, 10.08], [6.85, 6.35, 4.78], [9.94, 3.87, 0.4], [1.39, 4.46, 6.34], [0.88, 5.21, 3.53], [4.36, 4.07, 10.84], [2.02, 3.28, 9.18], [3.98, 2.53, 4.75], [7.87, 6.05, 7.81], [4.39, 8.13, 4.86]], "O": [[3.76, 6.05, 0.22], [2.57, 1.25, 5.18], [9.12, 7.57, 1.94], [7.33, 0.76, 0.66], [7.06, 3.3, 1.51], [4.33, 8.43, 2.89], [8.47, 8.84, 10.56], [9.67, 1.93, 1.33], [2.74, 4.18, 4.44], [5.49, 8.13, 9.65], [9.05, 0.76, 5.75], [7.74, 5.66, 3.27], [3.25, 7.5, 8.72], [8.94, 3.86, 7.44], [8.36, 1.39, 8.26], [1.72, 2.76, 7.27], [3.71, 1.09, 7.5], [8.32, 3.17, 4.98], [0.83, 7.06, 4.1], [5.31, 10.05, 0.93], [8.19, 3.38, 9.95], [3.46, 9.96, 9.18], [5.88, 5.66, 7.75], [5.01, 8.92, 7.24], [4.95, 2.01, 1.01], [7.09, 10.35, 6.86], [5.47, 2.34, 3.62], [6.42, 3.09, 7.93], [1.2, 0.18, 7.23], [10.4, 1.87, 3.92], [9.51, 6.35, 9.05], [3.39, 0.14, 2.26], [4.03, 4.06, 8.78], [10.78, 4.01, 2.21], [4.74, 4.37, 1.98], [0.19, 8.64, 0.54], [8.23, 5.69, 5.94], [6.38, 8.18, 5.31], [0.07, 9.03, 5.82], [2.81, 8.78, 0.85], [2.38, 3.91, 0.26], [4.79, 6.11, 4.38], [2.98, 5.81, 6.36], [1.38, 1.75, 2.21], [6.07, 4.88, 10.36], [1.17, 6.27, 10.27], [6.54, 7.06, 1.43], [8.46, 5.3, 0.74], [9.26, 10.2, 1.79], [9.6, 10.07, 7.79], [2.8, 1.54, 9.95], [7.64, 7.98, 7.71], [10.61, 4.48, 5.27], [1.84, 6.06, 1.96], [0.1, 4.05, 9.63], [4.72, 3.93, 6.07], [0.7, 8.6, 8.35], [2.57, 8.43, 5.65], [8.03, 1.12, 3.25], [0.85, 5.71, 7.72], [1.28, 9.47, 3.49], [5.37, 0.79, 9.65]], "Si": [[0.1, 5.59, 9.12], [7.97, 2.94, 8.36], [5.62, 3.08, 2.26], [3.88, 9.53, 1.79], [4.34, 8.67, 8.69], [8.48, 0.23, 7.15], [7.32, 4.25, 0.21], [0.28, 9.71, 7.26], [9.51, 8.81, 0.95], [5.22, 4.18, 7.66], [1.2, 8.47, 4.76], [3.83, 0.69, 9.06], [9.1, 4.36, 5.8], [2.24, 1.33, 6.75], [3.82, 5.12, 5.23], [7.95, 6.43, 1.93], [8.54, 0.78, 1.75], [8.88, 1.74, 4.49], [10.83, 2.44, 2.46], [6.61, 8.79, 6.78], [5.74, 0.69, 0.38], [2.24, 5.54, 0.5]]}}, "density": {"method": "The volume that VASP's r²SCAN+rVV10 gave after the learned potential's quench.", "known_error": "It was 4% from the measured density (root mean square) in 45 oxide glasses and dense films.", "g_per_cm3": 2.66}, "thermal_conductivity": {"method": "Calculated by the harmonic theory of Allen and Feldman, in r²SCAN+rVV10 without spin, by our plane-wave PAW DFT code. That relaxed the cell's atoms again at its volume, to 0.003 eV/Å, and found its force constants by perturbation theory, at 500 eV and Γ. They were interpolated to 4×4×4 wavevectors, with the long-ranged forces of the Born charges. A mode's diffusivity sums its couplings to the others by the heat flux, and we gave that sum's delta function a Gaussian's standard deviation of 1.4 meV, which is four spacings of the lower half of the modes. The modes have Bose–Einstein statistics, and the structure is frozen at every temperature. Anharmonicity, the long free paths of sound waves, any electrons' heat and a film's interfaces are left out.", "known_error": "It usually reads low, and it failed its check on films. For about 55 bulk oxide glasses at room temperature, it gave a median 0.8 of the measured value, and 0.65 to 1.1 for eight in ten. About a quarter of those were measured as diffusivities, which we multiplied by our own heat capacities. For 19 oxide and nitride films the median was 0.8 too, but that range was 0.5 to 1.6, and it predicted the changes between one laboratory's films no better than assuming none. In–Zn and In–Ga–Zn oxides read 0.45 to 0.75, and no oxide of Hf or Zr could be checked. Other temperatures are nearly unchecked, and the cold values can be much lower still, as Si₃N₄'s was at 100 K.", "at_300_k_w_per_m_k": 1.03, "along_x_y_and_z_at_300_k_w_per_m_k": [0.969, 1.06, 1.04], "by_temperature_w_per_m_k": {"100 K": 0.489, "150 K": 0.704, "200 K": 0.851, "250 K": 0.952, "300 K": 1.03, "400 K": 1.12, "500 K": 1.18, "600 K": 1.21}}, "dielectric_response": {"method": "Perturbation theory in r²SCAN+rVV10 by our DFT code, on a shifted 2×2×2 mesh, with the ions' part from the harmonic modes at Γ. One soft mode can dominate that part in a cell.", "known_error": "These weren't themselves checked against measurements. In 356 oxide cells both constants were a median 2% above those of a method in VASP, whose static constant erred by about 25% against measured oxides. That one was 1.6 to 1.8 times too high for five of nine films with much La or Zr, and only 0.4 to 0.6 of the four highest measured constants, those of Nb₂O₅, SrTa₂O₆, LaLuO₃ and a bismuth borate.", "electronic_dielectric_constant": 2.46, "static_dielectric_constant": 6.08, "mean_born_charges_e": {"Mg": 2.01, "O": -1.67, "Si": 3.05}}, "run_times": ["r²SCAN+rVV10 relaxation, perturbation theory with a field and Allen–Feldman sums in our DFT code (102 atoms): 399 s on 16 vCPUs (AMD EPYC)."]}